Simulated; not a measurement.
{"formula": "C18H10Cl2N2O", "space_group": "P-1", "property": "orbital make-up of the electronic states", "method": {"name": "r²SCAN+rVV10, with Löwdin's projections of the states", "program": "our DFT code", "known_error": "In our tests on 61 crystals, our DFT code and VASP agreed within 0.05 eV on a centre and 1 point on a share nine times in ten, but another choice of orbitals often changes a share by 10 to 60% of itself, and typically moves a centre by 0.1 eV, or by 0.3 for an early metal's d and 0.7 for a metal's p."}, "notes": ["Our DFT code projects the states on free atoms' orbitals, made orthogonal by Löwdin's method, and our own script averages over energy, so counts and shares are approximate.", "A shell's centre is the mean energy of the middle 80% of its filled states, over all its element's atoms, and its marks are the means around their 10% and 90% points. Its count includes its share of the bonds, so a formally empty shell has one too.", "What a shell has below the lowest energy that is counted, as in the 2s bands of N, O and F, is left out, so its count can be short.", "Energies are from the valence-band top, and states are counted down to −12 eV. A shell may have gaps between its marks, so its centre is a mean and needn't be a level. Weight in a distant band can pull a mark far out, and the centre too.", "The shares of the highest filled and the lowest empty state are means over any states that are degenerate with them. Those within 0.3 eV can differ, since a flatter band nearby can outweigh that state.", "The rest of the states lies in shells that aren't named, such as most elements' outer s, or in no orbital, as between the atoms.", "The remaining notes are on the crystal's structure and ground state.", "In a crystal of molecules, the gap in r²SCAN+rVV10 was typically 35 to 45% narrower than by G₀W₀ in our tests."], "caution": "The crystal's structure or ground state is in some doubt; see the notes after the results.", "structure": {"cell": {"a": 6.376, "b": 10.223, "c": 12.476, "alpha": 94.28, "beta": 101.48, "gamma": 109.09}, "sites": [["C", "2i", -0.0357, 0.0221, 0.1178], ["C", "2i", 0.0088, 0.8102, 0.3495], ["C", "2i", 0.0051, 0.2486, 0.4641], ["C", "2i", 0.0906, 0.2346, 0.8607], ["C", "2i", 0.1097, 0.16, 0.7576], ["C", "2i", 0.0464, 0.9242, 0.1726], ["C", "2i", 0.0939, 0.1931, 0.5545], ["C", "2i", 0.0965, 0.2565, 0.3722], ["C", "2i", 0.2341, 0.3917, 0.0359], ["C", "2i", 0.2667, 0.2917, 0.9651], ["C", "2i", 0.274, 0.1446, 0.551], ["C", "2i", 0.2763, 0.2083, 0.3693], ["C", "2i", 0.2903, 0.963, 0.2031], ["C", "2i", 0.3633, 0.1513, 0.4579], ["C", "2i", 0.3827, 0.4485, 0.1384], ["C", "2i", 0.4529, 0.2488, 0.9984], ["C", "2i", 0.3987, 0.6956, 0.8986], ["C", "2i", 0.4327, 0.5961, 0.8284], ["H", "2i", 0.0261, 0.7084, 0.1571], ["H", "2i", 0.0302, 0.3013, 0.3031], ["H", "2i", 0.1333, 0.7133, 0.5315], ["H", "2i", 0.0882, 0.4241, 0.0115], ["H", "2i", 0.2607, 0.1323, 0.7615], ["H", "2i", 0.3454, 0.1006, 0.6193], ["H", "2i", 0.2569, 0.731, 0.8724], ["H", "2i", 0.3504, 0.2166, 0.298], ["H", "2i", 0.4841, 0.1712, 0.9458], ["H", "2i", 0.5024, 0.1134, 0.4552], ["O", "2i", 0.1847, 0.7855, 0.3525], ["N", "2i", 0.1086, 0.9013, 0.9263], ["N", "2i", 0.4868, -0.0044, 0.221], ["Cl", "2i", 0.246, 0.5286, 0.7008], ["Cl", "2i", 0.3355, 0.5724, 0.2228]], "relaxed_in": "r²SCAN+rVV10", "starting_structure": "a measured one from the Crystallography Open Database"}, "values": {"filled_shells": {"C 2p": {"electrons_per_atom": 2.7, "centre_eV": -4.64, "lower_mark_eV": -9.5, "upper_mark_eV": -0.8}, "H 1s": {"electrons_per_atom": 0.7, "centre_eV": -5.52, "lower_mark_eV": -9.6, "upper_mark_eV": -2.6}, "O 2p": {"electrons_per_atom": 4.6, "centre_eV": -3.04, "lower_mark_eV": -6.4, "upper_mark_eV": -0.4}, "N 2p": {"electrons_per_atom": 3.5, "centre_eV": -3.17, "lower_mark_eV": -4.4, "upper_mark_eV": -1.9}, "Cl 3p": {"electrons_per_atom": 5.0, "centre_eV": -2.95, "lower_mark_eV": -6.3, "upper_mark_eV": -1.0}}, "shares_within_0.3_eV_of_the_valence_band_top_percent": {"C 2p": 64, "Cl 3p": 24, "O 2p": 7, "N 2p": 3, "the rest": 2}, "shares_within_0.3_eV_of_the_conduction_band_bottom_percent": {"C 2p": 72, "O 2p": 18, "N 2p": 5, "Cl 3p": 1, "the rest": 4}, "shares_of_the_highest_filled_state_percent": {"C 2p": 69, "Cl 3p": 24, "N 2p": 3, "O 2p": 2, "the rest": 1}, "shares_of_the_lowest_empty_state_percent": {"C 2p": 72, "O 2p": 16, "N 2p": 6, "Cl 3p": 1, "the rest": 4}}, "ground_state": {"method": "r²SCAN+rVV10", "program": "our DFT code", "energy_above_hull_meV_per_atom": 393, "magnetic_order": "none"}, "notes_on_the_results": {"notes": ["The remaining notes are on the crystal's structure and ground state.", "The crystal's relaxation moved far from the starting structure.", "Its volume ends 7% smaller and its cell's a ends 6% shorter than in the measured structure from which it began. The calculation leaves out thermal and zero-point expansion."]}, "run_times": {"this_property": ["Our DFT code, r²SCAN+rVV10 single point with density of states (66 atoms, 36 k-points, 270-point k-mesh for the density of states): 3.0 min on 16 vCPUs (AMD EPYC)."]}}